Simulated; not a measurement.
{"formula": "CePo2", "space_group": "P4/nmm", "property": "band gap", "method": {"name": "HSE06, without phonons or spin–orbit coupling", "program": "dft", "known_error": "In our tests HSE06 left no gap in two magnets that are measured to have one of about 1 eV or more."}, "notes": ["The calculation keeps the crystal's symmetry, so it could miss a gap that needs orbitals or charges to order, or atoms to pair.", "The remaining notes are on the crystal's structure and ground state.", "One compound that might be among its lowest competing phases, Ce₁₀Po₁₉ (structure by analogy, space group P4_2/n, with 58 atoms in its primitive cell), went uncalculated, so the energy above the hull may be too low.", "Nearly all the compounds of Po from which the hull is built are copies of like elements' compounds, so a missing competing phase is likelier than usual.", "r²SCAN leaves the 4f electron of trivalent Ce at the Fermi level, which can make an insulator a metal. A partly filled 4f shell has several states in r²SCAN, and a calculation can end in one that is up to 0.1 eV per atom above the lowest.", "r²SCAN+rVV10 can give a metal moments that are too large, or that the real one lacks, and can choose the wrong order."], "caution": "The crystal's structure or ground state is in some doubt; see the notes after the results.", "structure": {"origin_choice": 2, "cell": {"a": 4.654, "c": 9.399}, "sites": [["Ce", "2c", 0.25, 0.25, 0.2741], ["Po", "2a", 0.75, 0.25, 0], ["Po", "2c", 0.25, 0.25, 0.6328]], "relaxed_in": "r²SCAN+rVV10", "starting_structure": "a guess, made by putting other elements into another crystal's structure, with its cell estimated from like compounds, by learned potentials and a fit to DFT's volumes"}, "values": {"band_gap_eV": 0.0}, "ground_state": {"method": "r²SCAN+rVV10", "program": "dft", "energy_above_hull_meV_per_atom": 0, "band_gap_eV": 0.0, "band_gap_with_spin_orbit_eV": 0.0, "magnetic_order": "antiferromagnetic", "kind_of_order_is_decided_in_this_method": false}, "notes_on_the_results": {"notes": ["The remaining notes are on the crystal's structure and ground state.", "One structure of this formula that might lie lower, CePo₂ (structure by analogy, space group P4bm, with 24 atoms in its primitive cell), went uncalculated, so the energy above the hull may be too low.", "The magnetic order is undecided, since the lowest states are too close to rank with confidence.", "Spin–orbit coupling takes the ground state's density of states at the Fermi level from 0.24 to 0.30 per eV per atom."]}, "run_times": {"this_property": ["HSE06 single point with band energies, 2 runs (6 atoms, 64 k-points, bands at 3 k-points, spin-polarised): 3.1 to 9.7 min each on 16 vCPUs (Intel Xeon).", "PBEsol+U single point, 2 runs (6 atoms, 16 k-points, spin-polarised): 26 to 48 s each on 4 vCPUs (Intel Xeon).", "PBEsol+U search for the lowest filling of the orbitals (6 atoms, 16 k-points, spin-polarised, light settings): 31 s on 4 vCPUs (Intel Xeon).", "Together these used 3.5 vCPU-hours."]}}